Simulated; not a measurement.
{"formula": "Sc6Ni2Ru", "space_group": "Immm", "property": "magnetic ground state among collinear orders", "method": {"name": "r²SCAN", "program": "dft", "known_error": "On metals with no moment on V to Ni or in an f shell in our tests, it told rightly whether a magnet has a net moment or is an antiferromagnet in 4 of 7, gave moments to 7 of 18 that have no magnetic order, and made weak magnets' moments several times too large. Its competing phases and elements may have used any of our builds. Put on one zero, their energies agreed within 0.13 meV per atom in nine of ten, but about one magnetic run in fifty ended in another state."}, "notes": ["The moments are spins alone, and a site's is that within a sphere whose radius is about 0.4 of its atom's shortest bond.", "A label such as Sc1 counts that element's sites, in the structure's order."], "caution": "Some of these results are doubtful; see the notes after them.", "values": {"magnetic_order": "ferromagnetic", "kind_of_order_is_decided_in_this_method": false, "net_moment_μB_per_formula_unit": 0.58, "magnetisation_T": 0.04, "site_moments_μB": {"Sc1": 0.08, "Sc2": 0.06, "Ni1": -0.05}, "spin_polarisation_at_fermi_level_percent": -5, "list_of_orders": [{"order": "parallel spins", "energy_meV_per_magnetic_atom": 0}, {"order": "no moments", "energy_meV_per_magnetic_atom": 3.0}]}, "structure": {"cell": {"a": 8.582, "b": 8.81, "c": 8.984}, "sites": [["Sc", "8l", 0, 0.1752, 0.2006], ["Sc", "8m", 0.322, 0, 0.2573], ["Sc", "8n", 0.3113, 0.2638, 0], ["Ni", "4e", 0.1492, 0, 0], ["Ni", "4g", 0, 0.3756, 0], ["Ru", "2b", 0, 0.5, 0.5], ["Ru", "2c", 0.5, 0.5, 0]], "relaxed_in": "r²SCAN", "starting_structure": "a calculated one from the Alexandria database"}, "ground_state": {"method": "r²SCAN", "program": "dft", "energy_above_hull_meV_per_atom": 20}, "notes_on_the_results": {"notes": ["By their coarse meshes of k-points, the list's energies can be several meV off.", "The polarisation is averaged over about 0.1 eV, and is negative since it favours the minority spin.", "The magnetic order is undecided, since the lowest states are too close to rank with confidence. One of them has no moments, and the values are for another. DFT often gives a metal weak moments that the real one lacks, so this one's may not be real.", "No state is clearly lower than this one, of those found from eight collinear starts. The list's distances and energies, per magnetic atom, are from rougher runs with fewer k-points, on the structure relaxed from parallel spins. With the two compared states relaxed and with the full k-points, the best other state lies 1.8 meV per magnetic atom higher. One rougher run, whose opposed spins are slight within the atomic spheres, ended 0.2 meV per magnetic atom above parallel spins, and isn't counted among the other states. The atoms that count as magnetic here are 2/3 of the Sc and half of the Ni."]}}